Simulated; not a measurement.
{"material": "amorphous Al₇₈Si₁₇Sr₅ oxide", "nominal_atomic_percent": {"Al": 30.47, "O": 60.94, "Si": 6.64, "Sr": 1.95}, "how_its_cells_were_made": "The learned potential PET-MAD-S 1.6 cooled 6 melts of about 98 atoms (starting temperature 3100 to 3600 K) at 67 to 80 K/ps, with its pressure corrected to DFT's, to 45% of their starting temperature, and then to 300 K in a few ps. VASP, in r²SCAN+rVV10 without spin, then relaxed each glass's atoms and volume at 0 K. Springs kept the hot anions from pairing. So fast a quench leaves more disorder than a real glass has, and the composition may really crystallise or unmix.", "cell": "Number 3 of 6. One cell's values scatter about the glass's.", "atoms_in_the_cell": {"Al": 30, "O": 61, "Si": 7, "Sr": 2}, "structure": {"method": "A learned potential's quench, last relaxed in r²SCAN+rVV10 by our DFT code.", "cubic_cell_side_angstrom": 10.651, "positions_angstrom": {"Al": [[6.44, 9.63, 2.18], [7.03, 6.35, 8.96], [3.06, 0.47, 6.17], [5.28, 9.13, 10.3], [1.87, 8.71, 10.32], [9.95, 3.78, 4.99], [4.3, 1.21, 1.41], [8.7, 6.51, 6.09], [8.62, 9.24, 7.29], [1.29, 0.14, 8.81], [1.75, 0.91, 1.28], [7.84, 6.55, 3.48], [4.94, 2.66, 6.55], [9.53, 10.61, 2.19], [6.73, 2.04, 2.45], [0.58, 9.24, 5.05], [8.73, 9.38, 4.39], [9.75, 2.77, 2.0], [9.62, 4.24, 9.51], [7.86, 1.4, 5.92], [5.71, 4.87, 2.27], [5.55, 5.98, 6.8], [8.29, 5.25, 0.8], [3.33, 8.99, 2.18], [2.62, 3.9, 1.96], [0.33, 7.52, 8.32], [5.39, 9.01, 7.07], [6.96, 3.92, 5.02], [4.31, 6.89, 9.14], [5.94, 10.6, 4.72]], "O": [[0.64, 4.58, 9.32], [1.51, 5.03, 1.13], [0.09, 1.28, 8.51], [9.62, 9.83, 0.63], [5.9, 8.92, 3.91], [4.61, 10.26, 5.93], [0.98, 7.46, 4.92], [3.6, 7.8, 3.43], [9.51, 7.53, 7.37], [5.62, 2.3, 1.18], [8.42, 2.97, 5.48], [9.35, 3.81, 0.6], [8.49, 9.19, 9.02], [7.3, 6.29, 7.19], [4.36, 0.5, 10.41], [9.74, 9.59, 5.93], [3.28, 2.33, 5.89], [6.44, 3.59, 3.36], [8.6, 7.63, 4.63], [10.39, 9.67, 3.52], [5.33, 10.0, 8.55], [0.87, 7.05, 10.04], [8.89, 3.15, 8.41], [1.02, 9.09, 8.66], [0.18, 1.34, 1.88], [5.46, 5.44, 8.59], [6.1, 1.72, 5.63], [1.45, 6.6, 7.38], [8.42, 1.6, 2.31], [6.63, 4.85, 0.82], [10.03, 3.89, 3.28], [4.93, 9.03, 1.43], [1.89, 8.46, 1.41], [2.19, 4.96, 5.46], [1.71, 10.6, 10.48], [3.12, 5.65, 9.72], [8.42, 0.72, 7.38], [8.76, 6.33, 2.05], [4.62, 7.49, 7.46], [10.24, 5.42, 5.79], [0.66, 2.83, 5.56], [5.77, 0.58, 2.97], [8.51, 5.68, 9.72], [3.58, 8.39, 9.87], [6.11, 6.55, 2.92], [7.02, 9.05, 6.56], [7.73, 0.16, 4.74], [3.08, 0.14, 2.24], [2.82, 2.36, 1.02], [5.18, 6.62, 5.23], [2.92, 0.47, 8.01], [8.44, 1.05, 9.93], [7.87, 5.37, 4.8], [6.0, 7.54, 9.8], [5.63, 4.22, 6.18], [2.41, 3.22, 3.54], [1.81, 10.31, 5.47], [4.09, 4.74, 1.85], [8.1, 9.49, 2.68], [6.89, 9.9, 0.37], [4.9, 2.07, 8.21]], "Si": [[4.39, 0.64, 8.82], [1.58, 5.54, 10.21], [2.1, 3.35, 5.09], [9.16, 1.57, 8.57], [5.08, 7.48, 3.92], [1.12, 6.14, 5.9], [8.37, 10.11, 10.31]], "Sr": [[4.79, 3.78, 10.15], [0.44, 6.95, 2.49]]}}, "density": {"method": "The volume that VASP's r²SCAN+rVV10 gave after the learned potential's quench.", "known_error": "It was 4% from the measured density (root mean square) in 45 oxide glasses and dense films.", "g_per_cm3": 2.96}, "thermal_conductivity": {"method": "Calculated by the harmonic theory of Allen and Feldman, in r²SCAN+rVV10 without spin, by our plane-wave PAW DFT code. That relaxed the cell's atoms again at its volume, to 0.003 eV/Å, and found its force constants by perturbation theory, at 500 eV and Γ. They were interpolated to 4×4×4 wavevectors, with the long-ranged forces of the Born charges. A mode's diffusivity sums its couplings to the others by the heat flux, and we gave that sum's delta function a Gaussian's standard deviation of 1.5 meV, which is four spacings of the lower half of the modes. The modes have Bose–Einstein statistics, and the structure is frozen at every temperature. Anharmonicity, the long free paths of sound waves, any electrons' heat and a film's interfaces are left out.", "known_error": "It usually reads low, and it failed its check on films. For about 55 bulk oxide glasses at room temperature, it gave a median 0.8 of the measured value, and 0.65 to 1.1 for eight in ten. About a quarter of those were measured as diffusivities, which we multiplied by our own heat capacities. For 19 oxide and nitride films the median was 0.8 too, but that range was 0.5 to 1.6, and it predicted the changes between one laboratory's films no better than assuming none. In–Zn and In–Ga–Zn oxides read 0.45 to 0.75, and no oxide of Hf or Zr could be checked. Other temperatures are nearly unchecked, and the cold values can be much lower still, as Si₃N₄'s was at 100 K.", "at_300_k_w_per_m_k": 1.15, "along_x_y_and_z_at_300_k_w_per_m_k": [1.13, 1.14, 1.19], "by_temperature_w_per_m_k": {"100 K": 0.474, "150 K": 0.725, "200 K": 0.913, "250 K": 1.05, "300 K": 1.15, "400 K": 1.29, "500 K": 1.36, "600 K": 1.41}}, "dielectric_response": {"method": "Perturbation theory in r²SCAN+rVV10 by our DFT code, on a shifted 2×2×2 mesh, with the ions' part from the harmonic modes at Γ. One soft mode can dominate that part in a cell.", "known_error": "These weren't themselves checked against measurements. In 356 oxide cells both constants were a median 2% above those of a method in VASP, whose static constant erred by about 25% against measured oxides. That one was 1.6 to 1.8 times too high for five of nine films with much La or Zr, and only 0.4 to 0.6 of the four highest measured constants, those of Nb₂O₅, SrTa₂O₆, LaLuO₃ and a bismuth borate.", "electronic_dielectric_constant": 2.62, "static_dielectric_constant": 7.19, "mean_born_charges_e": {"Al": 2.7, "O": -1.77, "Si": 3.11, "Sr": 2.47}}, "run_times": ["r²SCAN+rVV10 relaxation, perturbation theory with a field and Allen–Feldman sums in our DFT code (100 atoms): 424 s on 16 vCPUs (AMD EPYC)."]}